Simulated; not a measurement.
{"formula": "Rb2Cr2O7", "space_group": "P2_1/c", "property": "refractive index and optical absorption", "method": {"name": "r²SCAN by independent particles, moved to HSE06's gap, without excitons, local fields, phonons or spin–orbit coupling", "program": "dft", "known_error": "In our tests on 54 crystals with direct gaps over 1.2 eV, it missed the refractive index measured below the gap by 3% on average, while Abbe numbers were about a quarter too high, and absorption near the edge was often only half the measured."}, "notes": ["The chromate ion also absorbs light below this gap, by an excitation within the ion, so the gap is no edge of absorption. The onsets and the Abbe number are then too high, and the index too low.", "The onsets share the error of HSE06's gap. We have no test on chromates, and in our tests on 35 oxides of other early transition metals with wide gaps, HSE06 lay 1.0 eV above the measured edge of absorption on average.", "Coordinates of k are in the reciprocal axes of the conventional cell.", "The remaining notes are on the crystal's structure and ground state.", "In a chromate or an alkali metal's vanadate, the gap in r²SCAN can be too wide, as four were by 15 to 23% in our tests."], "structure": {"cell": {"a": 7.678, "b": 7.616, "c": 15.233, "beta": 116.19}, "sites": [["Rb", "4e", 0.0157, 0.1178, 0.1574], ["Rb", "4e", 0.4393, 0.7278, 0.6376], ["Cr", "4e", 0.1003, 0.1636, 0.4186], ["Cr", "4e", 0.4928, 0.2128, 0.6089], ["O", "4e", 0.0203, 0.7088, 0.5438], ["O", "4e", 0.0326, 0.5036, 0.143], ["O", "4e", 0.1713, 0.2234, 0.8508], ["O", "4e", 0.3083, 0.0816, 0.5205], ["O", "4e", 0.3608, 0.5847, 0.807], ["O", "4e", 0.3953, 0.1521, 0.1557], ["O", "4e", 0.3952, 0.6799, 0.4414]], "relaxed_in": "r²SCAN", "starting_structure": "a measured one from the Crystallography Open Database"}, "values": {"refractive_index_at_long_wavelengths": 1.85, "electronic_permittivity": 3.43, "refractive_index_at_589_nm": 1.91, "refractive_index_at_589_nm_by_polarisation": {"at 56° from a": 1.86, "along b": 1.91, "at 30° from c": 1.97}, "birefringence_at_long_wavelengths": 0.095, "birefringence_at_589_nm": 0.106, "abbe_number": 19, "onset_of_direct_absorption_at_1_per_μm_eV": 4.35, "onset_above_band_gap_eV": 0.0, "onset_of_direct_absorption_at_10_per_μm_eV": 4.4, "direct_absorption_at_589_nm_per_μm": 0, "efficiency_of_an_ideal_solar_cell_0.5_μm_thick_by_direct_absorption_percent": 0.0}, "measured": ["Measured on Rb2Cr2O7 (phase not stated): refractive index 1.824 (at 589 nm, greatest principal value).", "Measured on Rb2Cr2O7 (phase not stated): refractive index 1.712 (at 589 nm, least principal value)."], "ground_state": {"method": "r²SCAN", "program": "dft", "energy_above_hull_meV_per_atom": 0, "magnetic_order": "none"}, "notes_on_the_results": {"notes": ["Every transition is moved up by 1.22 eV, which makes the least direct gap 4.35 eV, as in HSE06. That is also its band gap.", "The transition across r²SCAN's least direct gap, at a point near k = (0, 0.41, 0), is weak: its Kane energy 2|p|²/m is 0.03 eV, as a mean over polarisations. Several states lie at each end, and the Kane energy is summed over those at one end. The first transition at that point whose mean Kane energy is 1 eV or more lies 0.65 eV higher. But absorption is strong just above that gap, so the transition across the least direct gap doesn't describe the edge.", "The polarisations' onsets lie close together: their spread, from where one reaches 1 per μm to where all do, is 0.01 eV.", "Up to 11 eV, the mean ε₂, smoothed by 0.1 eV, has 6 peaks, of which the lowest in energy and the most prominent are 6.3 at 5.1 eV, 3.9 at 6.0 eV, 4.2 at 7.0 eV and 4.1 at 8.5 eV."]}, "run_times": {"this_property": ["HSE06 single point with band energies (44 atoms, 8 k-points, bands at 6 k-points): 53 s on 32 vCPUs (Intel Xeon).", "r²SCAN single point with independent-particle optics (44 atoms, 24 k-points, 12-point k-mesh for the optics, 373 bands, k·p interpolation between the k-points): 45 s on 16 vCPUs (AMD EPYC).", "r²SCAN single point with independent-particle optics (44 atoms, 24 k-points, 1 k-point for the optics, 116 empty bands): 40 s on 16 vCPUs (Intel Xeon).", "Together these used 51 vCPU-minutes."]}}